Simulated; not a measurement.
{"formula": "La2Co3NiP4", "space_group": "P-4m2", "property": "surface energy and work function", "of": {"face": "(1 0 1)", "terminations": ["0.5 La (out of 2 La), with NiP at 0.91 Å beneath it as cut", "1.5 La (out of 2 La), with CoP at 0.92 Å beneath it as cut"]}, "method": {"name": "r²SCAN on a slab", "program": "dft", "known_error": "In our r²SCAN tests on four faces of Fe and Ni, work functions were 0.25 to 1.0 eV too low, and Fe's mean surface energy matched measurement; other magnets' are untested."}, "notes": ["The slab was started in the crystal's magnetic order, and no other was tried at the face.", "The surface stress is rough: in our test on one face of a metal, it went from 0.8 to 1.9 N/m with the mesh and the thickness.", "The moments are sizes, for each element's outermost atoms, however deep those lie. Each is within a sphere whose radius is about 0.4 of its atom's shortest bond, so a change in that bond at the face changes the value by that alone.", "The cut shares one plane's atoms unevenly between the two sides, and a face that ends in a whole plane can have very different values.", "The cut breaks 17.1 La–P (3.04 to 3.07 Å), 15.9 La–Co (3.11 to 3.26 Å), 7.3 Co–P (2.25 to 2.37 Å), 7.3 La–Ni (3.11 Å), 4.9 Co–Ni (2.86 Å) and 2.4 Ni–P (2.37 Å) bonds per nm², for the two new faces together.", "The slab's two sides differ, so its energy and stress are their means, and any pair of numbers is in the order of the terminations.", "The slab is bare and stoichiometric. A learned potential (PET-OMat) chose its cut and starting positions, from which r²SCAN relaxed it, with its middle held. A reconstruction may have been missed, and no other thickness was tried.", "The remaining notes are on the crystal's structure and ground state.", "r²SCAN puts the magnetic metals Cr, Fe and Co too low in energy beside many of their compounds, so one that has been made can seem unstable, most of all where that element is among its competing phases.", "r²SCAN can give a metal moments that are too large, or that the real one lacks, and can choose the wrong order."], "structure": {"cell": {"a": 4.047, "c": 9.265}, "sites": [["La", "2g", 0, 0.5, 0.2547], ["Co", "1a", 0, 0, 0], ["Co", "2g", 0, 0.5, 0.6071], ["Ni", "1b", 0.5, 0.5, 0], ["P", "1c", 0.5, 0.5, 0.5], ["P", "1d", 0, 0, 0.5], ["P", "2g", 0, 0.5, 0.8666]], "relaxed_in": "r²SCAN", "starting_structure": "a calculated one from the Alexandria database", "slab": {"atoms": 60, "thickness_A": 11.1, "surface_cell": {"a": 4.05, "b": 20.22, "gamma": 90.0}}}, "values": {"mean_surface_energy_J_per_m2": 1.46, "work_function_eV": [3.67, 2.27], "mean_tensile_surface_stress_averaged_over_directions_N_per_m": 1.7, "outer_atoms_move_out_from_slab_middle_A": [{"La": -0.15}, {"La": -0.17}], "moment_within_spheres_of_topmost_atoms_μB": [{"Ni": 0.11, "Co": 1.39}, {"Ni": 0.35, "Co": {"least": 1, "greatest": 1.54}}], "their_moment_within_spheres_in_the_crystal_μB": [{"Ni": 0.34, "Co": 0.06}, {"Ni": 0.34, "Co": 1.34}]}, "ground_state": {"method": "r²SCAN", "program": "dft", "energy_above_hull_meV_per_atom": 44, "magnetic_order": "antiferromagnetic"}, "notes_on_the_results": {"notes": ["Another cut of this face gives 1.54 J/m², as the mean of its two sides.", "Another cut of this face gives 1.37 J/m², as the mean of its two sides."]}, "run_times": {"this_property": ["The learned potential PET-OMat, first guess at the structure, which DFT may not use (20 atoms): 12 s on 4 vCPUs (AMD EPYC).", "The learned potential PET-OMat, screening and relaxations of candidate slabs, 5 runs: from 31 s (at most 96 atoms, 1 face) to 1.9 min (at most 126 atoms, 6 faces) on 16 vCPUs, summing to 5.1 min.", "r²SCAN relaxation in a fixed cell, 7 runs (spin-polarised, cell with vacuum): from 53 s (20 atoms, 81 k-points, 5 steps) to 11 min (60 atoms, 18 k-points, 6 steps) on 16 vCPUs, summing to 43 min.", "r²SCAN single point, 11 runs (spin-polarised): from 37 s (20 atoms, 784 k-points) to 15 min (60 atoms, 42 k-points, cell with vacuum) on 16 vCPUs, summing to 51 min.", "Together these used 26 vCPU-hours.", "These runs were for 7 cuts of its faces together."]}}